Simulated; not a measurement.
{"formula": "Y2Co2Te", "space_group": "P6_3/mmc", "property": "Bader charges", "method": {"name": "r²SCAN, with Bader's analysis of the density", "program": "our DFT code", "known_error": "In our tests on over 100 crystals, our DFT code's and VASP's mean charges of an element differed by 0.01 e in the median, and by about 0.3 e at most, in perchlorates, where our DFT code's match a calculation with all the electrons."}, "notes": ["A Bader charge is not an oxidation state: in a salt it's usually smaller, and in an alloy it also counts how the atoms share the space.", "Our own script averages the atoms' charges, and gives any maximum of the density on a bond between two like atoms of a non-metal or metalloid to those atoms.", "Electrons between the atoms, as in an electride, count as an atom's unless the density has a maximum there.", "The values leave out spin–orbit coupling.", "The remaining notes are on the crystal's structure and ground state.", "r²SCAN can give a metal moments that are too large, or that the real one lacks, and can choose the wrong order."], "caution": "The crystal's structure or ground state is in some doubt; see the notes after the results.", "values": {"mean_charges_e": {"Y": 1.71, "Co": -1.02, "Te": -1.37}, "mean_basin_volumes_Å3": {"Y": 16.2, "Co": 20.3, "Te": 38.9}}, "structure": {"cell": {"a": 3.988, "c": 16.23}, "sites": [["Y", "4e", 0, 0, 0.1169], ["Co", "4f", "1/3", "2/3", 0.5055], ["Te", "2c", "1/3", "2/3", 0.25]], "relaxed_in": "r²SCAN", "starting_structure": "a calculated one, made by putting other elements into a structure from the Materials Project or the Crystallography Open Database and relaxing it with the learned potential PET-OMat"}, "ground_state": {"method": "r²SCAN", "program": "our DFT code", "energy_above_hull_meV_per_atom": 0, "magnetic_order": "antiferromagnetic", "kind_of_order_is_decided_in_this_method": false}, "notes_on_the_results": {"notes": ["The remaining notes are on the crystal's structure and ground state.", "The magnetic order is undecided, since the lowest states are too close to rank with confidence."]}, "run_times": {"this_property": ["Our DFT code, r²SCAN single point with Bader charges (10 atoms, 588 k-points, spin-polarised): 26 s on 16 vCPUs (AMD EPYC)."]}}